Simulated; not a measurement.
{"formula": "CaPt3Ga2", "space_group": "P6/mmm", "property": "surface energy and work function", "of": {"face": "(1 0 -1 0)", "terminations": ["Ga, with 2 Pt at 0.81 Å beneath it as cut", "CaPt, with Ga at 1.61 Å beneath it as cut"]}, "method": {"name": "r²SCAN on a slab", "program": "dft", "known_error": "In our r²SCAN tests, work functions were 0.2 eV too low on average and up to 0.7 (37 faces of 16 crystals), and five elements' mean surface energies within 21% of measurement; compounds' are untested."}, "notes": ["The surface stress is rough: in our test on one face of a metal, it went from 0.8 to 1.9 N/m with the mesh and the thickness.", "The cut breaks 18.2 Ca–Pt (3.42 Å), 13.6 Ca–Ga (3.23 Å), 9.1 Pt–Ga (2.55 Å) and 9.1 Pt–Pt (2.80 Å) bonds per nm², for the two new faces together.", "The slab's two sides differ, so its energy and stress are their means, and any pair of numbers is in the order of the terminations.", "The slab is bare and stoichiometric. A learned potential (PET-OMat) chose its cut and starting positions, from which r²SCAN relaxed it, with its middle held. A reconstruction may have been missed, and no other thickness was tried.", "The values leave out spin–orbit coupling."], "structure": {"cell": {"a": 5.597, "c": 3.936}, "sites": [["Ca", "1a", 0, 0, 0], ["Pt", "3g", 0.5, 0, 0.5], ["Ga", "2c", "1/3", "2/3", 0]], "relaxed_in": "r²SCAN", "starting_structure": "a calculated one from the Open Quantum Materials Database", "slab": {"atoms": 18, "thickness_A": 14.5, "surface_cell": {"a": 3.94, "b": 5.6, "gamma": 90.0}}}, "values": {"mean_surface_energy_J_per_m2": 1.51, "work_function_eV": [4.36, 4.0], "mean_tensile_surface_stress_averaged_over_directions_N_per_m": 1.2, "outer_atoms_move_out_from_slab_middle_A": [{"Ga": -0.13}, {"Ca": -0.07, "Pt": 0.02}]}, "ground_state": {"method": "r²SCAN", "program": "dft", "energy_above_hull_meV_per_atom": 0, "magnetic_order": "none"}, "notes_on_the_results": {"notes": ["Another cut of this face gives 1.46 J/m², as the mean of its two sides.", "Another cut of this face gives 1.59 J/m²."]}, "run_times": {"this_property": ["The learned potential PET-OMat, first guess at the structure, which DFT may not use (6 atoms): 10 s on 4 vCPUs (AMD EPYC).", "The learned potential PET-OMat, screening and relaxations of candidate slabs, 3 runs (at most 112 atoms): from 37 s (1 face) to 4.0 min (11 faces) on 16 vCPUs, summing to 5.8 min.", "r²SCAN relaxation in a fixed cell, 7 runs (cell with vacuum): from 20 s (18 atoms, 70 k-points, 5 steps) to 2.9 min (60 atoms, 16 k-points, 5 steps) on 16 vCPUs, summing to 7.5 min.", "r²SCAN single point, 10 runs: from 20 s (18 atoms, 140 k-points, cell with vacuum) to 2.6 min (48 atoms, 60 k-points, cell with vacuum) on 16 vCPUs, summing to 13 min.", "r²SCAN single point, 3 runs (6 atoms): from 17 s (1,700 k-points) to 1.7 min (1,920 k-points) on 4 vCPUs (Intel Xeon), summing to 3.0 min.", "Together these used 7.1 vCPU-hours.", "These runs were for 7 cuts of its faces together."]}}